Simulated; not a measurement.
{"formula": "C10H18CuN6S2", "space_group": "P-1", "property": "Bader charges", "method": {"name": "r²SCAN+rVV10, with Bader's analysis of the density", "program": "our DFT code", "known_error": "In our tests on over 100 crystals, our DFT code's and VASP's mean charges of an element differed by 0.01 e in the median, and by about 0.3 e at most, in perchlorates, where our DFT code's match a calculation with all the electrons."}, "notes": ["Sites are numbered by element in the order of the structure's list, and are given only where an element's atoms differ by 0.05 e or more.", "A Bader charge is not an oxidation state: in a salt it's usually smaller, and in an alloy it also counts how the atoms share the space.", "Our own script averages the atoms' charges, and gives any maximum of the density on a bond between two like atoms of a non-metal or metalloid to those atoms.", "The remaining notes are on the crystal's structure and ground state.", "Without a U, the gap in r²SCAN+rVV10 of a compound with moments on an open d shell can be several times too narrow.", "r²SCAN+rVV10 can choose the wrong magnetic order, or give one to a crystal that really has none."], "caution": "The crystal's structure or ground state is in some doubt; see the notes after the results.", "structure": {"cell": {"a": 7.214, "b": 8.339, "c": 11.681, "alpha": 103.61, "beta": 98.27, "gamma": 88.81}, "sites": [["Cu", "2i", 0.2179, 0.4231, 0.1152], ["C", "2i", -0.0034, 0.9971, 0.7307], ["C", "2i", 0.1143, 0.216, 0.6476], ["C", "2i", 0.1332, 0.2583, 0.8602], ["C", "2i", 0.2657, 0.549, 0.5644], ["C", "2i", 0.3071, 0.5938, 0.3688], ["C", "2i", 0.3069, 0.6497, 0.9923], ["C", "2i", 0.318, 0.7355, 0.8956], ["C", "2i", 0.3542, 0.7319, 0.118], ["C", "2i", 0.3966, 0.8113, 0.5446], ["C", "2i", 0.4365, 0.901, 0.1553], ["N", "2i", 0.0838, 0.1581, 0.7517], ["N", "2i", 0.1997, 0.4063, 0.8618], ["N", "2i", 0.2507, 0.4969, 0.9727], ["N", "2i", 0.3183, 0.6448, 0.1916], ["N", "2i", 0.3327, 0.6433, 0.4886], ["N", "2i", 0.3511, 0.7031, 0.3103], ["H", "2i", 0.0153, 0.0336, 0.1851], ["H", "2i", 0.0484, 0.128, 0.5685], ["H", "2i", 0.053, 0.3373, 0.6508], ["H", "2i", 0.0804, 0.9027, 0.6802], ["H", "2i", 0.1435, 0.0033, 0.3201], ["H", "2i", 0.1277, 0.5909, 0.5875], ["H", "2i", 0.255, 0.4195, 0.5185], ["H", "2i", 0.2644, 0.2264, 0.6442], ["H", "2i", 0.2125, 0.683, 0.82], ["H", "2i", 0.295, 0.8673, 0.9263], ["H", "2i", 0.2931, 0.9014, 0.5226], ["H", "2i", 0.3338, 0.992, 0.1338], ["H", "2i", 0.3647, 0.563, 0.646], ["H", "2i", 0.4215, 0.8233, 0.6403], ["H", "2i", 0.4462, 0.0906, 0.8928], ["H", "2i", 0.456, 0.7193, 0.8653], ["H", "2i", 0.4838, 0.9312, 0.2506], ["H", "2i", 0.4732, 0.1621, 0.4851], ["S", "2i", 0.1112, 0.1879, 0.9883], ["S", "2i", 0.2216, 0.3924, 0.3005]], "relaxed_in": "r²SCAN+rVV10", "starting_structure": "a measured one from the Crystallography Open Database"}, "values": {"mean_charges_e": {"Cu": 0.85, "C": 0.46, "N": -0.96, "H": 0.05, "S": -0.28}, "charges_of_unlike_sites_e": {"C1": 0.35, "C2": 0.33, "C3": 1.01, "C4": 0.33, "C5": 1.01, "C6": 0.64, "C7": -0.03, "C8": 0.64, "C9": 0.35, "C10": -0.03, "N1": -1.27, "N2": -0.75, "N3": -0.85, "N4": -0.85, "N5": -1.27, "N6": -0.76, "H1": 0.08, "H2": 0.01, "H3": 0.07, "H4": 0.02, "H5": 0.04, "H6": 0.04, "H7": 0.06, "H8": 0.05, "H9": 0.07, "H10": 0.05, "H11": 0.02, "H12": 0.06, "H13": 0.06, "H14": 0.05, "H15": 0.06, "H16": 0.04, "H17": 0.05, "H18": 0.05}, "mean_basin_volumes_Å3": {"Cu": 12.8, "C": 8.3, "N": 11.9, "H": 6.4, "S": 27.2}}, "ground_state": {"method": "r²SCAN+rVV10", "program": "our DFT code", "energy_above_hull_meV_per_atom": 211, "magnetic_order": "ferromagnetic", "kind_of_order_is_decided_in_this_method": false}, "notes_on_the_results": {"notes": ["The remaining notes are on the crystal's structure and ground state.", "Its volume ends 6% smaller than in the measured structure from which it began. The calculation leaves out thermal and zero-point expansion.", "The magnetic order is undecided, since the lowest states are too close to rank with confidence."]}, "run_times": {"this_property": ["Our DFT code, r²SCAN+rVV10 single point with Bader charges (74 atoms, 72 k-points, spin-polarised): 81 s on 16 vCPUs (AMD EPYC)."]}}